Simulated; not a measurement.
{"formula": "C21H15NO8", "space_group": "P1", "property": "effective masses", "method": {"name": "r²SCAN+rVV10 without spin–orbit coupling or phonons, as the bare bands' conductivity masses, averaged over each edge's carriers at 300 K", "program": "The DFT code and BoltzTraP2 26.3.1", "known_error": "We have no test on crystals of molecules or on bands as narrow as its electrons', whose masses depend strongly on the functional, and whose real carriers often hop as small polarons."}, "notes": ["A carrier's mass is the harmonic mean over directions.", "The distance to the next band is the least at one k-point, among the states within 0.1 eV of the edge.", "A density-of-states mass gives the effective density of states at 300 K, and can lie under the conductivity mass where a band isn't parabolic.", "Values are capped at 50 mₑ. A heavier mass is only rough, and the interpolation's noise can make it far too light.", "Coordinates of k are in the reciprocal axes of the conventional cell.", "The remaining notes are on the crystal's structure and ground state.", "In a crystal of molecules, the gap in r²SCAN+rVV10 was typically 35 to 45% narrower than by G₀W₀ in our tests."], "structure": {"cell": {"a": 6.656, "b": 6.994, "c": 9.662, "alpha": 87.09, "beta": 71.1, "gamma": 87.93}, "sites": [["C", "1a", 0, 0, 0], ["C", "1a", 0.0073, 0.0813, 0.3799], ["C", "1a", 0.064, 0.9926, 0.1338], ["C", "1a", 0.0991, 0.4896, 0.718], ["C", "1a", 0.1011, 0.4843, 0.5724], ["C", "1a", 0.1753, 0.9631, 0.3914], ["C", "1a", 0.2042, 0.9544, 0.5407], ["C", "1a", 0.2334, 0.8768, 0.1428], ["C", "1a", 0.27, 0.3979, 0.7646], ["C", "1a", 0.2811, 0.4171, 0.9062], ["C", "1a", 0.2948, 0.8603, 0.268], ["C", "1a", 0.425, 0.2802, 0.6714], ["C", "1a", 0.4334, 0.3181, 0.9501], ["C", "1a", 0.4861, 0.7304, 0.2528], ["C", "1a", 0.572, 0.1819, 0.7212], ["C", "1a", 0.7584, 0.6571, 0.7782], ["C", "1a", 0.7728, 0.2372, 0.2518], ["C", "1a", 0.7604, 0.6477, 0.6346], ["C", "1a", 0.9254, 0.5784, 0.8197], ["C", "1a", 0.9504, 0.0994, 0.254], ["C", "1a", 0.9331, 0.5621, 0.5315], ["H", "1a", 0.104, 0.9715, 0.7886], ["H", "1a", 0.1699, 0.5064, 0.9845], ["H", "1a", 0.2343, 0.4195, 0.4899], ["H", "1a", 0.3222, 0.7951, 0.0498], ["H", "1a", 0.4318, 0.2587, 0.5602], ["H", "1a", 0.449, 0.3285, 0.0575], ["H", "1a", 0.4953, 0.8196, 0.4429], ["H", "1a", 0.6259, 0.7243, 0.8595], ["H", "1a", 0.6897, 0.0831, 0.6568], ["H", "1a", 0.6862, 0.1294, 0.8949], ["H", "1a", 0.6281, 0.7069, 0.6038], ["H", "1a", 0.7169, 0.4815, 0.1665], ["H", "1a", 0.9166, 0.584, 0.933], ["H", "1a", 0.9218, 0.1638, 0.4733], ["H", "1a", 0.9353, 0.5572, 0.4189], ["O", "1a", 0.0554, 0.016, 0.6463], ["O", "1a", 0.1495, 0.9497, 0.8814], ["O", "1a", 0.3762, 0.8881, 0.5561], ["O", "1a", 0.5433, 0.6221, 0.148], ["O", "1a", 0.5892, 0.735, 0.3438], ["O", "1a", 0.5897, 0.2124, 0.328], ["O", "1a", 0.8181, 0.0494, 0.0065], ["O", "1a", 0.8412, 0.3897, 0.1658], ["N", "1a", 0.5733, 0.202, 0.858]], "relaxed_in": "r²SCAN+rVV10", "starting_structure": "a measured one from the Crystallography Open Database"}, "values": {"electron_mass_mₑ": 9.7, "electron_masses_by_direction_mₑ": {"at 23° from [1−11]": 5.1, "at 21° from b": 14, "at 19° from the normal to the ab plane": 26}, "electron_density_of_states_mass_mₑ": 7.3, "effective_density_of_conduction_states_at_300_K_per_cm3": 4.9e+20, "conduction_bottom_at": "zone-boundary point k = (0.5, 0.5, 0.5)", "distance_to_the_next_conduction_band_eV": 0.06, "hole_mass_mₑ": 2.5, "hole_masses_by_direction_mₑ": {"along a": 0.89, "at 2° from the normal to the ac plane": 14, "normal to the ab plane": "over 50"}, "hole_density_of_states_mass_mₑ": 4.8, "effective_density_of_valence_states_at_300_K_per_cm3": 2.6e+20, "valence_top_at": "zone-boundary point k = (0, 0.5, 0.5)", "distance_to_the_next_valence_band_eV": 0.25}, "ground_state": {"method": "r²SCAN+rVV10", "program": "dft", "energy_above_hull_meV_per_atom": 198, "magnetic_order": "none"}, "notes_on_the_results": {"notes": ["Holes, whose edge lies at the zone-boundary point k = (0, 0.5, 0.5): 0.89 mₑ along a, 13.8 at 2° from the normal to the ac plane and 260 normal to the ab plane, with a harmonic mean of 2.50. Their density-of-states mass, with all bands and valleys, is 4.79 mₑ. At the edge's own wavevector, the next band lies 0.34 eV lower. Among the states within 0.1 eV of the edge, that vertical distance falls to about 0.25 eV.", "The remaining notes are on the crystal's structure and ground state.", "Its volume ends 7% smaller than in the measured structure from which it began. The calculation leaves out thermal and zero-point expansion."]}, "run_times": {"this_property": ["r²SCAN+rVV10 single point with band energies, 5 runs (45 atoms, 24 k-points): from 26 s (bands at 74 k-points) to 2.9 min (bands at 320 k-points) on 16 vCPUs (AMD EPYC), summing to 5.5 min.", "BoltzTraP2, band interpolation and Boltzmann transport (45 atoms, 5 bands, 586 irreducible k-points): 6 s on 4 vCPUs (Intel Xeon).", "Together these used 89 vCPU-minutes."]}}